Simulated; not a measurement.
{"material": "amorphous SiO₂/largely crystalline HfO₂ with an oxide layer of 75% Y and 25% Rb", "family": "dipole layers between amorphous silica and largely crystalline hafnia", "design": {"dopant": "Y", "codopant": "Rb", "share": 25}, "added_cations_1e14_per_cm2": {"Rb": 1.81, "Y": 5.44}, "method": "Learned potentials made this structure. NEP89 quenched the two films, and PET-MAD relaxed them, and then, with every mass set to 25 u, melted the middle of the stack at 5000 K, held it at 3200 K for 4.5 ps, cooled it to 1400 K in 9 ps and then to 100 K, and relaxed it. r²SCAN at 500 eV (PAW, Γ point, dipole correction) then relaxed it for up to 12 steps, towards 0.12 eV/Å. Atoms tagged 0 stayed where the potentials put them, and those tagged 2 moved as one body. The undoped stacks' and crystalline oxides' values were calculated beforehand in the DFT code, with the same PAW files. A threshold shift is the vacuum step of a blank, which is the same stack with a layer of HfO₂, less this stack's.", "check_against_measurements": "This method missed its check: for six elements, differences between mean shifts were 0.32 V off, where 0.25 was allowed and predicting no change gives 0.44. That supports a large change's direction, and not its size. The other quantities are unchecked. No measured shift was compared for Rb. Measured with Y alone, in other stacks: −0.14 V for 0.1 nm of its oxide, and −0.22 V for 0.7 nm (Zheng et al., IEEE Transactions on Electron Devices, 2022).", "limits": "There is no silicon channel, gate metal or fixed charge, and the layer was put at the interface by hand. The potentials have no explicit long-range electrostatics. PET-MAD's energies favour large dipoles more than r²SCAN's do, so it probably exaggerates differences between layers. The slab's free faces can set its gap. The melt's height is fixed by an assumed volume for each oxide, which the added thickness mostly repeats.", "note": "This is one small glass. Its step scatters from glass to glass by 0.6 to 1.2 V, depending on the layer, so only the mean of many is a prediction. A state's shares are as the DFT code divides it among the atoms, and another division would give other shares.", "zero_of_the_shifts": "The blank only adds HfO₂ to HfO₂, which should shift nothing, yet its vacuum step lies 0.26 ± 0.05 V from that of the stack with no layer, for an unknown cause. So the zero of these shifts is unsure by about that much, and those from the blank were mostly more negative than the measured ones.", "threshold_shift_of_all_cells_V": {"mean": -1.014, "standard_error": 0.09, "cells": 125, "mean_from_the_stack_with_no_layer": -0.749}, "r2SCAN": {"vacuum_step_hafnia_less_silica_eV": -0.891, "slab_gap_eV": 4.281, "highest_filled_state_shares": {"O": 0.95, "Si": 0.0, "Hf": 0.02, "Y": 0.02, "Rb": 0.0}, "lowest_empty_state_shares": {"O": 0.42, "Si": 0.0, "Hf": 0.57, "Y": 0.01, "Rb": 0.0}, "threshold_shift_V": -0.602, "largest_force_left_eV_per_angstrom": 0.107, "dopants": {"Rb": {"effective_coordination_number": 5.01, "oxygen_bond_angstrom": 2.932, "share_of_its_oxygens_on_Si": 0.64, "share_of_its_oxygens_on_Hf": 0.27}, "Y": {"effective_coordination_number": 5.48, "oxygen_bond_angstrom": 2.245, "share_of_its_oxygens_on_Si": 0.27, "share_of_its_oxygens_on_Hf": 0.64}}, "Si_O_Si_bridges": 45, "oxygens_on_one_Si": 6, "O_O_bonds": 0}, "HSE06_on_that_structure": {"vacuum_step_hafnia_less_silica_eV": -0.958, "slab_gap_eV": 5.28}, "structure_from_the_learned_potentials": {"cell_angstrom": [10.5, 10.5, 29.0], "elements": "O Si Si O O Si Si O O Si O O Si O O O O O Si O O O O O O O O O Si O O Si O O O Si Si O O O Si O O O Si O O Si O O Si Si Si O Si O O O O Si O O Si Si Si O Si Si O O O O Hf Hf O Hf Hf O O O Hf Hf O O O O O O O O O O Hf O O O Hf Hf Hf O O O O O O Hf O Hf O O O O O O O O O Hf Hf Hf O O O Hf O O O Hf O O Hf Hf Hf O O Hf O O Hf O O Hf O Hf Y O Y Y Rb Y O Rb Y O O O O O O O Y O", "tags": "100010111110100100110000101010101110111100001000010111000110101000100110121112112212122212122221121221112221121211222221211111121211212222111122111111111111111111", "positions_angstrom": [[0.07, 0.312, 9.685], [2.773, 7.508, 5.978], [5.548, 6.995, 6.782], [3.584, 1.217, 7.723], [2.596, 1.068, 10.159], [3.217, 6.475, 8.489], [10.134, 5.107, 10.525], [2.942, 3.399, 12.396], [4.485, 9.894, 9.465], [5.158, 9.21, 10.808], [8.338, 2.478, 9.077], [2.497, 7.604, 7.578], [1.34, 3.519, 12.253], [8.548, 8.969, 5.82], [0.393, 4.509, 6.557], [1.2, 10.043, 11.931], [6.854, 7.806, 7.294], [10.115, 5.268, 8.92], [3.937, 0.91, 9.258], [6.279, 8.099, 10.63], [9.142, 8.653, 8.391], [6.147, 5.694, 6.021], [2.276, 0.732, 5.591], [8.913, 0.657, 7.358], [0.77, 4.001, 13.706], [10.33, 0.14, 5.213], [0.759, 2.062, 11.738], [8.212, 4.478, 7.264], [1.158, 0.755, 10.83], [4.796, 1.503, 5.441], [1.087, 4.639, 11.09], [2.027, 4.667, 6.511], [2.974, 6.811, 10.014], [8.224, 9.905, 12.072], [5.043, 2.041, 9.672], [0.05, 9.358, 8.811], [5.372, 3.618, 9.452], [3.986, 8.55, 11.745], [5.717, 0.013, 11.639], [1.779, 7.408, 12.266], [6.69, 4.342, 6.721], [7.545, 0.778, 5.097], [4.416, 7.71, 5.826], [2.776, 3.269, 6.101], [7.264, 0.361, 11.266], [5.593, 3.934, 7.864], [2.401, 5.958, 5.543], [9.656, 5.201, 7.372], [9.346, 6.672, 6.762], [7.614, 1.922, 11.603], [8.824, 0.057, 5.826], [4.166, 4.363, 11.947], [0.649, 8.49, 11.777], [0.513, 8.392, 10.092], [1.202, 10.078, 5.918], [2.55, 5.073, 7.999], [4.798, 6.534, 8.143], [9.589, 6.366, 11.3], [4.237, 4.397, 10.298], [6.364, 1.635, 5.854], [6.727, 4.062, 10.23], [6.475, 1.238, 7.436], [7.963, 3.079, 10.531], [3.366, 1.736, 6.208], [7.773, 1.135, 8.42], [0.888, 9.844, 7.509], [3.202, 7.155, 11.554], [8.456, 7.984, 7.086], [6.737, 3.186, 5.609], [3.894, 5.94, 12.372], [7.433, 0.149, 9.639], [1.851, 8.677, 5.325], [4.642, 3.196, 19.848], [4.594, 2.221, 23.477], [9.952, 1.864, 16.651], [8.07, 3.302, 19.804], [1.146, 8.541, 19.706], [2.843, 1.073, 23.901], [6.319, 9.856, 20.274], [6.431, 4.559, 20.155], [2.841, 10.139, 22.374], [6.346, 10.137, 22.372], [1.0, 4.41, 18.227], [4.594, 3.474, 21.895], [8.742, 3.964, 14.795], [6.346, 8.764, 23.842], [9.844, 8.763, 23.853], [8.105, 8.726, 21.89], [2.852, 9.889, 20.148], [2.842, 6.325, 23.902], [6.327, 7.415, 19.812], [4.594, 0.75, 22.086], [9.841, 4.884, 22.378], [8.093, 6.002, 22.082], [6.345, 1.072, 23.9], [1.097, 10.179, 18.18], [8.141, 8.37, 19.7], [4.593, 7.472, 23.474], [2.838, 5.845, 18.415], [1.086, 8.726, 21.89], [8.096, 3.476, 21.893], [6.351, 2.037, 20.183], [9.932, 7.361, 19.879], [6.507, 2.58, 15.762], [1.093, 0.753, 22.085], [2.84, 4.885, 22.38], [4.592, 5.999, 22.087], [1.069, 3.344, 19.883], [4.371, 7.118, 18.029], [6.345, 3.514, 23.848], [2.808, 4.625, 20.225], [8.096, 0.753, 22.082], [9.844, 9.887, 20.157], [9.784, 4.614, 20.206], [1.092, 3.475, 21.898], [2.839, 8.765, 23.842], [6.343, 6.324, 23.901], [8.096, 2.22, 23.476], [6.343, 4.886, 22.377], [8.269, 3.021, 16.475], [4.595, 8.724, 21.89], [7.896, 1.851, 18.247], [4.617, 9.9, 18.194], [6.33, 0.579, 18.739], [8.247, 7.077, 18.038], [9.995, 2.078, 19.678], [8.263, 4.393, 18.001], [8.095, 7.472, 23.473], [4.546, 4.477, 18.355], [9.839, 3.512, 23.852], [9.721, 0.58, 18.388], [2.96, 0.698, 18.267], [1.09, 7.473, 23.475], [2.818, 7.332, 20.012], [9.84, 6.32, 23.903], [9.844, 10.134, 22.376], [9.843, 1.069, 23.903], [1.091, 6.0, 22.087], [4.532, 8.423, 19.703], [2.588, 1.984, 16.717], [2.714, 2.106, 19.68], [9.941, 5.984, 18.203], [2.843, 3.514, 23.853], [1.093, 2.219, 23.48], [8.023, 7.744, 11.881], [5.808, 5.233, 16.03], [4.506, 3.384, 16.462], [6.326, 5.927, 18.12], [9.781, 0.682, 13.817], [9.861, 5.881, 14.019], [10.295, 5.649, 16.185], [3.828, 7.242, 15.122], [6.743, 4.633, 14.21], [9.196, 3.893, 11.094], [2.837, 4.948, 16.416], [1.2, 7.12, 18.103], [5.42, 3.867, 12.761], [7.814, 6.408, 13.595], [10.043, 8.223, 12.929], [8.043, 9.862, 18.241], [1.118, 3.696, 16.064], [4.818, 1.898, 18.183]]}, "structure_after_r2SCAN": {"cell_angstrom": [10.5, 10.5, 29.0], "elements": "O Si Si O O Si Si O O Si O O Si O O O O O Si O O O O O O O O O Si O O Si O O O Si Si O O O Si O O O Si O O Si O O Si Si Si O Si O O O O Si O O Si Si Si O Si Si O O O O Hf Hf O Hf Hf O O O Hf Hf O O O O O O O O O O Hf O O O Hf Hf Hf O O O O O O Hf O Hf O O O O O O O O O Hf Hf Hf O O O Hf O O O Hf O O Hf Hf Hf O O Hf O O Hf O O Hf O Hf Y O Y Y Rb Y O Rb Y O O O O O O O Y O", "tags": "100010111110100100110000101010101110111100001000010111000110101000100110121112112212122212122221121221112221121211222221211111121211212222111122111111111111111111", "positions_angstrom": [[0.047, 0.293, 9.697], [2.773, 7.508, 5.978], [5.548, 6.995, 6.782], [3.584, 1.217, 7.723], [2.547, 1.222, 10.098], [3.217, 6.475, 8.489], [10.203, 5.073, 10.497], [2.904, 3.308, 12.358], [4.379, 9.924, 9.51], [5.157, 9.23, 10.783], [8.333, 2.49, 9.062], [2.497, 7.604, 7.578], [1.318, 3.496, 12.15], [8.548, 8.969, 5.82], [0.393, 4.509, 6.557], [1.402, 10.044, 11.824], [6.854, 7.806, 7.294], [10.115, 5.268, 8.92], [3.911, 0.957, 9.266], [6.297, 8.18, 10.462], [9.142, 8.653, 8.391], [6.147, 5.694, 6.021], [2.276, 0.732, 5.591], [8.913, 0.657, 7.358], [0.741, 4.198, 13.476], [10.33, 0.14, 5.213], [0.687, 2.024, 11.753], [8.212, 4.478, 7.264], [1.165, 0.787, 10.797], [4.796, 1.503, 5.441], [1.162, 4.49, 10.872], [2.027, 4.667, 6.511], [2.981, 6.813, 10.014], [8.217, 10.005, 12.076], [5.066, 2.039, 9.672], [0.05, 9.358, 8.811], [5.37, 3.622, 9.445], [4.086, 8.469, 11.765], [5.693, 0.027, 11.633], [1.834, 7.413, 12.254], [6.69, 4.342, 6.721], [7.545, 0.778, 5.097], [4.416, 7.71, 5.826], [2.776, 3.269, 6.101], [7.23, 0.434, 11.28], [5.593, 3.934, 7.864], [2.401, 5.958, 5.543], [9.656, 5.201, 7.372], [9.346, 6.672, 6.762], [7.551, 1.996, 11.576], [8.824, 0.057, 5.826], [4.122, 4.275, 11.917], [0.776, 8.53, 11.705], [0.55, 8.378, 10.046], [1.202, 10.078, 5.918], [2.55, 5.073, 7.999], [4.798, 6.534, 8.143], [9.805, 6.362, 11.307], [4.205, 4.367, 10.273], [6.364, 1.635, 5.854], [6.724, 4.112, 10.202], [6.475, 1.238, 7.436], [7.957, 3.119, 10.504], [3.366, 1.736, 6.208], [7.773, 1.135, 8.42], [0.888, 9.844, 7.509], [3.253, 7.109, 11.553], [8.456, 7.984, 7.086], [6.737, 3.186, 5.609], [3.896, 5.862, 12.351], [7.429, 0.175, 9.653], [1.851, 8.677, 5.325], [4.69, 3.664, 19.385], [4.653, 2.709, 23.005], [10.032, 2.332, 16.234], [8.118, 3.765, 19.356], [1.2, 9.001, 19.231], [2.902, 1.56, 23.429], [6.387, 10.344, 19.787], [6.479, 5.035, 19.694], [2.9, 10.626, 21.902], [6.405, 10.625, 21.9], [1.102, 4.886, 17.817], [4.652, 3.962, 21.423], [8.677, 4.365, 14.324], [6.405, 9.252, 23.37], [9.903, 9.251, 23.381], [8.163, 9.214, 21.418], [2.918, 10.37, 19.672], [2.9, 6.813, 23.43], [6.382, 7.898, 19.353], [4.653, 1.237, 21.614], [9.9, 5.371, 21.906], [8.152, 6.49, 21.61], [6.403, 1.56, 23.428], [1.149, 10.634, 17.708], [8.19, 8.857, 19.226], [4.652, 7.959, 23.002], [2.891, 6.293, 17.942], [1.144, 9.213, 21.418], [8.155, 3.964, 21.421], [6.403, 2.509, 19.71], [9.988, 7.851, 19.453], [6.57, 2.967, 15.486], [1.151, 1.241, 21.613], [2.899, 5.373, 21.908], [4.651, 6.487, 21.615], [1.146, 3.796, 19.441], [4.438, 7.572, 17.578], [6.404, 4.001, 23.376], [2.881, 5.098, 19.768], [8.154, 1.24, 21.61], [9.888, 10.374, 19.696], [9.842, 5.105, 19.734], [1.151, 3.962, 21.426], [2.898, 9.253, 23.37], [6.402, 6.812, 23.429], [8.154, 2.707, 23.004], [6.402, 5.374, 21.905], [8.335, 3.489, 16.058], [4.653, 9.212, 21.418], [7.991, 2.307, 17.832], [4.68, 10.347, 17.705], [6.392, 1.061, 18.249], [8.312, 7.536, 17.608], [10.069, 2.56, 19.234], [8.295, 4.856, 17.582], [8.154, 7.959, 23.001], [4.597, 4.928, 17.888], [9.898, 3.999, 23.38], [9.781, 1.051, 17.958], [3.028, 1.135, 17.829], [1.149, 7.96, 23.002], [2.869, 7.812, 19.541], [9.899, 6.808, 23.43], [9.902, 10.621, 21.904], [9.902, 1.556, 23.431], [1.15, 6.488, 21.614], [4.592, 8.891, 19.229], [2.648, 2.414, 16.278], [2.759, 2.57, 19.22], [9.982, 6.417, 17.838], [2.902, 4.002, 23.381], [1.151, 2.706, 23.008], [8.189, 7.921, 11.478], [5.884, 5.664, 15.603], [4.559, 3.812, 15.996], [6.386, 6.375, 17.691], [9.9, 0.472, 13.945], [9.868, 6.173, 13.708], [10.286, 5.95, 15.84], [4.099, 7.845, 14.824], [6.727, 5.032, 13.78], [9.184, 3.938, 11.069], [2.903, 5.409, 15.975], [1.233, 7.573, 17.648], [5.363, 3.768, 12.733], [7.796, 6.778, 13.19], [10.11, 8.374, 12.779], [8.114, 10.326, 17.74], [1.2, 4.07, 15.719], [4.843, 2.345, 17.749]]}, "run_times": ["melt and quench of 2 cells with the learned potential PET-MAD, 64 runs (162 atoms): 2,376 to 4,956 s each on 4 vCPUs (AMD EPYC, Intel Xeon).", "r²SCAN relaxation, 126 runs (162 atoms): 130 to 880 s each on 16 vCPUs (AMD EPYC, Intel Xeon).", "HSE06 single point, 4 runs (162 atoms): 788 to 1,684 s each on 16 vCPUs (Intel Xeon)."]}